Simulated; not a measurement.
{"material": "amorphous SiO₂/largely crystalline HfO₂ with an oxide layer of 75% Dy and 25% Lu", "family": "dipole layers between amorphous silica and largely crystalline hafnia", "design": {"dopant": "Dy", "codopant": "Lu", "share": 25}, "added_cations_1e14_per_cm2": {"Dy": 5.44, "Lu": 1.81}, "method": "Learned potentials made this structure. NEP89 quenched the two films, and PET-MAD relaxed them, and then, with every mass set to 25 u, melted the middle of the stack at 5000 K, held it at 3200 K for 4.5 ps, cooled it to 1400 K in 9 ps and then to 100 K, and relaxed it. r²SCAN in our DFT code at 500 eV (PAW, Γ point, dipole correction) then relaxed it for up to 12 steps, towards 0.12 eV/Å. Atoms tagged 0 stayed where the potentials put them, and those tagged 2 moved as one body. The undoped stacks' and crystalline oxides' values were calculated beforehand in our DFT code, with the same PAW files. A threshold shift is the vacuum step of a blank, which is the same stack with a layer of HfO₂, less this stack's. The learned potential is poor for open 4f shells, so it melted Y in place of Dy, and only the DFT relaxation tells the two apart. There Dy is trivalent, with its 4f electrons held in the core, so their levels are left out of the gap.", "check_against_measurements": "This method missed its check: for six elements, differences between mean shifts were 0.32 V off, where 0.25 was allowed and predicting no change gives 0.44. That supports a large change's direction, and not its size. The other quantities are unchecked. Measured with Dy alone, in other stacks: about −0.25 V from a 1 nm cap, of which an unknown share reached the interface (Van Elshocht et al., Journal of Vacuum Science and Technology B 27, 209, 2009). No measured shift was compared for Lu.", "limits": "There is no silicon channel, gate metal or fixed charge, and the layer was put at the interface by hand. The potentials have no explicit long-range electrostatics. PET-MAD's energies favour large dipoles more than r²SCAN's do, so it probably exaggerates differences between layers. The slab's free faces can set its gap. The melt's height is fixed by an assumed volume for each oxide, which the added thickness mostly repeats.", "note": "This is one small glass. Its step scatters from glass to glass by 0.6 to 1.2 V, depending on the layer, so only the mean of many is a prediction. A state's shares are as our DFT code divides it among the atoms, and another division would give other shares.", "caution": "Some of these results are doubtful; see the notes after them.", "zero_of_the_shifts": "The blank only adds HfO₂ to HfO₂, which should shift nothing, yet its vacuum step lies 0.26 ± 0.05 V from that of the stack with no layer, for an unknown cause. So the zero of these shifts is unsure by about that much, and those from the blank were mostly more negative than the measured ones.", "threshold_shift_of_all_cells_V": {"mean": -0.38, "standard_error": 0.07, "cells": 128, "mean_from_the_stack_with_no_layer": -0.116}, "r2SCAN": {"vacuum_step_hafnia_less_silica_eV": -1.043, "slab_gap_eV": 4.035, "highest_filled_state_shares": {"Si": 0.0, "O": 0.94, "Hf": 0.04, "Dy": 0.0, "Lu": 0.02}, "lowest_empty_state_shares": {"Si": 0.0, "O": 0.41, "Hf": 0.58, "Dy": 0.01, "Lu": 0.0}, "threshold_shift_V": 0.082, "largest_force_left_eV_per_angstrom": 0.6, "dopants": {"Dy": {"effective_coordination_number": 5.49, "oxygen_bond_angstrom": 2.277, "share_of_its_oxygens_on_Si": 0.76, "share_of_its_oxygens_on_Hf": 0.41}, "Lu": {"effective_coordination_number": 5.4, "oxygen_bond_angstrom": 2.181, "share_of_its_oxygens_on_Si": 0.33, "share_of_its_oxygens_on_Hf": 0.83}}, "Si_O_Si_bridges": 39, "oxygens_on_one_Si": 19, "O_O_bonds": 0}, "structure_from_the_learned_potentials": {"cell_angstrom": [10.5, 10.5, 29.0], "elements": "Si O Si O O Si Si O Si O O O O Si O Si O O O O Si O Si O O Si Si Si O O O O Si O O Si O O O Si O O O Si O Si O O O O O O O Si Si O O O O O O O Si Si Si O Si O O Si O O Hf Hf Hf Hf Hf O O O Hf Hf O Hf Hf O O O O O O Hf O O O O O O Hf Hf O Hf O O O O O O Hf O O O Hf O Hf O Hf Hf O O O O O Hf O Hf O O O O O Hf Hf O Hf Hf O O O O O O O O O O Dy Dy Dy O Dy Dy O Lu O O O O Dy O O O O Lu", "tags": "11110010100100000000010111100001010100101010001010110011000111111111001122212222211122112112121211111212111212122212112122121212122112212111212211111111111111111111", "positions_angstrom": [[7.572, 4.933, 8.991], [5.005, 3.322, 11.952], [10.242, 2.366, 12.573], [3.685, 3.042, 18.742], [0.617, 8.298, 5.692], [5.634, 7.336, 8.372], [4.909, 3.693, 10.408], [6.863, 6.361, 8.822], [10.049, 9.852, 16.022], [8.092, 10.269, 7.768], [0.619, 5.64, 5.828], [4.817, 7.97, 9.608], [3.835, 1.949, 5.202], [0.667, 4.243, 6.658], [4.625, 6.351, 7.546], [8.202, 0.136, 6.174], [4.425, 3.103, 7.443], [7.179, 9.641, 5.362], [0.771, 4.534, 8.256], [8.822, 2.155, 8.402], [4.677, 1.736, 8.281], [6.535, 4.052, 10.03], [8.435, 2.931, 7.035], [2.273, 8.992, 9.764], [6.264, 6.46, 14.83], [2.768, 5.612, 11.205], [4.724, 10.086, 13.035], [1.352, 7.004, 6.288], [7.817, 1.752, 6.051], [5.42, 7.312, 5.2], [9.778, 3.491, 6.335], [9.338, 3.581, 11.899], [3.579, 0.453, 5.844], [7.888, 0.472, 10.344], [2.006, 3.444, 6.225], [3.594, 8.464, 10.563], [9.753, 10.49, 5.693], [1.272, 7.04, 7.921], [3.12, 7.164, 11.436], [5.799, 8.831, 5.766], [4.211, 9.58, 11.539], [2.869, 7.014, 5.739], [0.546, 8.591, 15.656], [7.788, 0.97, 8.816], [6.238, 1.427, 8.605], [0.658, 9.84, 6.19], [9.116, 5.305, 9.523], [2.009, 0.063, 5.635], [1.259, 2.211, 12.112], [0.725, 9.852, 7.798], [10.359, 10.026, 10.274], [9.297, 1.051, 12.261], [3.978, 0.544, 7.422], [3.627, 3.347, 6.047], [2.201, 4.87, 14.237], [10.406, 7.565, 9.666], [5.976, 8.555, 7.359], [4.214, 4.76, 5.448], [7.401, 4.099, 7.558], [0.778, 5.654, 13.917], [9.542, 9.781, 17.642], [4.238, 2.321, 9.753], [7.466, 5.388, 14.485], [0.413, 6.018, 9.055], [9.092, 10.251, 11.273], [3.857, 4.923, 10.208], [0.699, 9.021, 9.281], [3.199, 5.564, 15.341], [4.566, 9.791, 5.284], [4.319, 6.324, 5.944], [0.657, 4.497, 16.399], [1.228, 5.582, 10.536], [6.856, 4.48, 22.268], [9.444, 2.727, 23.367], [4.193, 9.729, 23.359], [4.904, 6.333, 16.308], [9.446, 9.726, 23.364], [8.297, 0.98, 23.792], [5.447, 6.228, 21.784], [2.726, 6.229, 21.979], [1.61, 4.48, 22.27], [2.613, 7.832, 18.453], [4.278, 0.723, 19.58], [0.008, 2.696, 19.718], [9.443, 6.225, 23.366], [5.488, 4.482, 23.743], [5.929, 4.775, 16.959], [1.239, 4.522, 20.02], [0.237, 7.982, 23.733], [1.37, 7.977, 20.168], [6.222, 4.566, 19.988], [1.61, 7.98, 22.263], [8.46, 7.794, 16.126], [8.296, 4.48, 23.794], [9.454, 0.964, 19.672], [0.236, 4.475, 23.74], [3.437, 0.816, 16.679], [9.013, 2.613, 17.077], [0.177, 9.726, 19.597], [2.726, 1.176, 18.405], [6.767, 9.752, 18.085], [6.859, 7.974, 22.264], [4.165, 8.193, 19.692], [2.723, 2.732, 21.983], [5.586, 9.021, 13.836], [3.786, 6.013, 18.368], [9.197, 4.165, 19.466], [0.198, 2.722, 21.784], [5.406, 2.622, 19.645], [7.978, 6.226, 21.973], [6.124, 7.164, 17.831], [5.444, 2.738, 21.783], [6.86, 0.98, 22.265], [2.723, 9.73, 21.971], [7.988, 8.065, 18.006], [5.486, 0.981, 23.732], [0.177, 2.621, 15.952], [5.571, 9.708, 19.697], [8.297, 7.972, 23.792], [8.723, 6.111, 18.165], [7.972, 2.731, 21.978], [3.046, 7.983, 23.79], [6.702, 0.959, 20.173], [4.194, 2.731, 23.369], [9.402, 8.083, 19.584], [1.607, 0.979, 22.265], [6.721, 7.939, 20.163], [3.046, 0.978, 23.79], [8.493, 6.348, 13.577], [0.195, 9.731, 21.779], [5.487, 7.98, 23.736], [7.784, 4.286, 17.62], [5.404, 6.424, 19.588], [3.046, 4.483, 23.8], [4.195, 6.23, 23.369], [10.239, 6.135, 19.617], [5.446, 9.725, 21.776], [1.013, 6.511, 18.041], [7.004, 4.064, 13.736], [1.143, 2.49, 18.008], [0.202, 6.225, 21.786], [6.687, 2.607, 18.164], [0.237, 0.974, 23.738], [7.969, 9.727, 21.982], [8.604, 9.01, 12.13], [2.207, 3.267, 14.6], [10.232, 6.426, 15.89], [9.866, 5.628, 12.046], [7.672, 8.569, 14.115], [9.98, 2.621, 14.149], [2.242, 4.506, 17.91], [7.059, 2.507, 12.382], [0.67, 0.589, 15.953], [8.006, 0.967, 18.163], [3.3, 0.032, 13.769], [8.773, 10.211, 15.129], [5.499, 1.009, 12.858], [2.8, 4.831, 12.64], [3.231, 2.203, 12.961], [8.398, 4.968, 15.771], [3.539, 8.074, 16.646], [1.78, 9.709, 18.236], [1.433, 0.977, 20.17], [2.557, 9.78, 15.66]]}, "structure_after_r2SCAN": {"cell_angstrom": [10.5, 10.5, 29.0], "elements": "Si O Si O O Si Si O Si O O O O Si O Si O O O O Si O Si O O Si Si Si O O O O Si O O Si O O O Si O O O Si O Si O O O O O O O Si Si O O O O O O O Si Si Si O Si O O Si O O Hf Hf Hf Hf Hf O O O Hf Hf O Hf Hf O O O O O O Hf O O O O O O Hf Hf O Hf O O O O O O Hf O O O Hf O Hf O Hf Hf O O O O O Hf O Hf O O O O O Hf Hf O Hf Hf O O O O O O O O O O Dy Dy Dy O Dy Dy O Lu O O O O Dy O O O O Lu", "tags": "11110010100100000000010111100001010100101010001010110011000111111111001122212222211122112112121211111212111212122212112122121212122112212111212211111111111111111111", "positions_angstrom": [[7.55, 4.925, 8.983], [5.046, 3.287, 11.93], [10.268, 2.293, 12.217], [3.673, 3.332, 18.17], [0.617, 8.298, 5.692], [5.634, 7.336, 8.372], [4.888, 3.698, 10.393], [6.863, 6.361, 8.822], [9.877, 10.14, 15.492], [8.092, 10.269, 7.768], [0.619, 5.64, 5.828], [4.81, 7.932, 9.596], [3.835, 1.949, 5.202], [0.667, 4.243, 6.658], [4.625, 6.351, 7.546], [8.202, 0.136, 6.174], [4.425, 3.103, 7.443], [7.179, 9.641, 5.362], [0.771, 4.534, 8.256], [8.822, 2.155, 8.402], [4.677, 1.736, 8.281], [6.5, 4.029, 9.987], [8.435, 2.931, 7.035], [2.249, 8.922, 9.721], [6.191, 6.451, 14.304], [2.73, 5.613, 11.184], [4.715, 10.115, 12.863], [1.352, 7.004, 6.288], [7.817, 1.752, 6.051], [5.42, 7.312, 5.2], [9.778, 3.491, 6.335], [9.249, 3.161, 11.261], [3.579, 0.453, 5.844], [7.952, 0.637, 10.387], [2.006, 3.444, 6.225], [3.573, 8.431, 10.513], [9.753, 10.49, 5.693], [1.272, 7.04, 7.921], [3.122, 7.154, 11.425], [5.799, 8.831, 5.766], [4.239, 9.593, 11.382], [2.869, 7.014, 5.739], [0.348, 8.881, 15.071], [7.788, 0.97, 8.816], [6.238, 1.427, 8.605], [0.658, 9.84, 6.19], [9.075, 5.272, 9.534], [2.009, 0.063, 5.635], [1.317, 2.301, 11.867], [0.725, 9.852, 7.798], [10.336, 9.977, 10.18], [9.594, 0.798, 12.32], [3.978, 0.544, 7.422], [3.627, 3.347, 6.047], [2.025, 4.951, 14.119], [10.352, 7.534, 9.604], [5.976, 8.555, 7.359], [4.214, 4.76, 5.448], [7.401, 4.099, 7.558], [0.748, 5.8, 13.499], [9.48, 10.041, 17.131], [4.227, 2.314, 9.75], [7.525, 5.556, 14.063], [0.424, 6.014, 9.055], [9.115, 10.213, 11.201], [3.831, 4.912, 10.194], [0.683, 8.959, 9.224], [3.115, 5.637, 15.146], [4.566, 9.791, 5.284], [4.319, 6.324, 5.944], [0.648, 4.822, 15.784], [1.198, 5.565, 10.522], [6.853, 4.77, 21.664], [9.441, 3.017, 22.762], [4.19, 10.02, 22.755], [4.84, 6.701, 15.791], [9.443, 10.017, 22.76], [8.294, 1.271, 23.188], [5.444, 6.518, 21.179], [2.722, 6.519, 21.375], [1.607, 4.77, 21.666], [2.561, 8.084, 17.962], [4.266, 1.016, 19.0], [-0.043, 2.989, 19.077], [9.44, 6.516, 22.762], [5.484, 4.773, 23.139], [5.839, 5.304, 16.854], [1.217, 4.797, 19.413], [0.234, 8.272, 23.128], [1.336, 8.28, 19.598], [6.334, 4.809, 19.416], [1.607, 8.27, 21.658], [8.352, 8.001, 15.695], [8.292, 4.77, 23.19], [9.436, 1.234, 19.15], [0.233, 4.766, 23.136], [3.374, 1.068, 16.101], [9.135, 2.961, 16.905], [0.152, 10.03, 19.026], [2.718, 1.481, 17.836], [6.715, 10.08, 17.52], [6.856, 8.265, 21.66], [4.147, 8.465, 19.144], [2.72, 3.022, 21.378], [5.292, 8.953, 13.808], [3.698, 6.319, 17.92], [9.172, 4.51, 19.057], [0.195, 3.012, 21.18], [5.379, 2.89, 19.056], [7.974, 6.516, 21.368], [5.959, 7.694, 17.21], [5.441, 3.028, 21.179], [6.857, 1.27, 21.66], [2.72, 10.021, 21.367], [7.924, 8.404, 17.562], [5.483, 1.272, 23.127], [0.113, 2.908, 15.496], [5.507, 9.968, 19.11], [8.294, 8.263, 23.188], [8.532, 6.438, 17.801], [7.969, 3.022, 21.374], [3.043, 8.274, 23.185], [6.692, 1.256, 19.567], [4.19, 3.022, 22.765], [9.382, 8.404, 19.091], [1.604, 1.27, 21.661], [6.719, 8.217, 19.543], [3.043, 1.268, 23.186], [8.641, 6.584, 13.398], [0.192, 10.021, 21.175], [5.484, 8.27, 23.131], [7.709, 4.587, 17.342], [5.441, 6.657, 18.902], [3.043, 4.773, 23.196], [4.192, 6.52, 22.764], [10.191, 6.439, 19.095], [5.443, 10.016, 21.172], [0.923, 6.798, 17.487], [7.443, 4.347, 13.016], [1.172, 2.794, 17.401], [0.199, 6.515, 21.181], [6.584, 2.851, 17.498], [0.234, 1.265, 23.134], [7.966, 10.017, 21.378], [8.387, 8.995, 11.879], [2.058, 3.323, 14.455], [10.121, 6.73, 15.309], [9.664, 5.237, 11.918], [7.47, 8.734, 13.811], [9.906, 3.076, 13.642], [2.239, 4.815, 17.332], [7.13, 2.433, 12.07], [0.485, 0.872, 15.375], [7.959, 1.247, 17.642], [3.277, 0.207, 13.422], [8.502, 10.495, 14.759], [5.76, 0.849, 12.711], [2.816, 4.801, 12.59], [3.187, 2.33, 12.852], [8.268, 5.076, 15.44], [3.383, 8.274, 16.098], [1.746, 9.985, 17.631], [1.42, 1.278, 19.556], [2.383, 9.98, 15.235]]}, "notes_on_the_results": {"known_limit": "Where our DFT code holds a lanthanide's 4f shell in the core, it uses pslibrary's PAW files with an added f projector. That projector was set by agreement with VASP, so a repeat in VASP isn't wholly independent. "}, "run_times": ["melt and quench of 2 cells with the learned potential PET-MAD, 64 runs (164 atoms): 1,991 to 6,834 s each on 4 vCPUs (AMD EPYC, Intel Xeon).", "r²SCAN relaxation in our DFT code, 128 runs (164 atoms): 151 to 884 s each on 16 vCPUs (AMD EPYC, Intel Xeon).", "HSE06 single point in our DFT code, 4 runs (164 atoms): 485 to 964 s each on 16 vCPUs (AMD EPYC, Intel Xeon)."]}